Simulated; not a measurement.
{"formula": "Al2O3", "crystal": "Al2O3", "space_group": "R-3c", "property": "how much a point defect lowers the lattice thermal conductivity", "of": {"defect": "Nb on Al's site", "site": "12c (0, 0, 0.1482)", "charge": -1, "unpaired_electrons": 3, "guest's_distance_from_that_site_in_r²SCAN_Å": 0.04, "masses_amu": {"Nb": 92.9, "Al": 27.0}, "1e20_per_cm3_as_percent_of_the_atoms": 0.085}, "series": ["Defects on Al's site in Al2O3, at a charge of −1, as scatterers of heat", "Nb on Al's site in Al2O3, at each charge, as a scatterer of heat", "Nb on Al's site in different crystals, at a charge of −1, as a scatterer of heat"], "method": {"programs": "VASP 6.6.1 for the forces, phono3py 4.13 for three-phonon scattering and the Boltzmann equation, FourPhonon 1.3 for four-phonon scattering, and our own scripts for the sum over the three lowest branches, isotope scattering (by Tamura's formula), relaxations, force constants and T-matrix", "steps": ["The defect's spin and starting structure were taken from a separate search of ours in VASP, among several structures. By that search's energies in r²SCAN, set against HSE06's band edges, this is its stable charge for Fermi levels from 6.27 to 8.11 eV above the valence-band top, in a gap of 8.11 eV.", "It was relaxed in r²SCAN in supercells of 80 and 160 sites, and from r²SCAN's structure in HSE06 and in PBEsol in 80, each at that method's own lattice constants, in a uniform background charge, with its spin held. Its distances and stretching constants are given for the large supercell in r²SCAN, and for the small one in the other two. ", "In each of those, force constants were calculated for the guest and its first neighbours, and for any far-moved or spin-bearing atoms and their neighbours, by moves of ±0.02 Å, with symmetry used for equivalent atoms. In r²SCAN's small supercell that was done for the nearest 11 atoms, out to about the second neighbours, and every method takes the outer ones' part from there. HSE06 and PBEsol take the change from the small supercell to the large one from r²SCAN. Further out, to about 8 Å, the change in the force constants comes from the defect's strain and the pure crystal's third-order constants.", "Each phonon's rate of scattering is the T-matrix's, which holds to all orders for one defect in an endless crystal (after Mingo and others, 2010). It's averaged over the defect's orientations, multiplied by the concentration, and added to the phonon's other rates. A rate that is given for a frequency is a weighted mean over the phonons within about 12% of it, each scaled to it as the fourth power (or within about 20% and as the square, for the pure crystal's). So near a sharp resonance it can be far from the rate at that very frequency. Mass and bonds interfere, so their separate parts don't add up to the whole. A resonance here is a frequency at which one scattering channel's phase shift rises through an odd multiple of π/2, where that channel scatters as strongly as it can. It may be sharp or very broad, and is counted only if the shift goes on by at least 0.1π before it falls back. The shifts are found with the crystal's spectrum smoothed over about 0.2% of its highest frequency, so a resonance that needs a sharper feature of that spectrum, such as a flat band's edge, isn't counted. In 200 tests on coarser grids of frequencies and wavevectors, 96% gave the same result within 3%. In the others the lowest resonance moved by up to 60%, or was found on only one grid.", "The pure crystal was relaxed in each method, at 0 K and with no thermal expansion. HSE06's was relaxed in r²SCAN with the hybrid's change in the forces and stress added, as found in a supercell of 80 atoms.", "Its harmonic force constants come from moving each atom by ±0.02 Å, in r²SCAN in a supercell of 160 atoms. HSE06's and PBEsol's are those, plus the method's own difference from r²SCAN in 80 atoms. Each supercell has one k-point, away from Γ, and a cutoff of 420 eV. The dipoles' long-range part has VASP's Born charges in PBEsol, and the electronic permittivity in r²SCAN from our DFT code. It's multiplied by 1.01 in HSE06 and 0.92 in PBEsol, as fitted to their distant force constants.", "Its third- and fourth-order constants were fitted to the forces in small, randomly shaken supercells, in r²SCAN and in PBEsol. HSE06 has no fit of its own. It takes r²SCAN's, with the third order multiplied by 0.99, the ratio of the two methods' cubic forces in one shaken supercell.", "The conductivity is the lattice's alone, with three-phonon, four-phonon and natural isotope scattering, and is a mean over directions unless one is named. Relaxation times were summed over a mesh of 2,535 wavevectors, except in the three lowest branches, which our own script summed over 6,000 distinct ones that crowd towards Γ. There the three- and four-phonon rates are interpolated, with the three-phonon ones near Γ calculated on meshes two and four times as fine. For longer waves than were calculated, both are taken to fall as the square of the frequency. What the full solution of the Boltzmann equation adds to the relaxation times' result was taken from a mesh of 441 wavevectors, and the tunnelling between branches was added."], "known_error": "This method missed our pass mark against measurements at 300 K. For 11 impurities that give few free carriers, r²SCAN's added thermal resistivity is typically off by a factor of 1.6, either way, where the mark was 1.5. The worst three are off by 2.5 to 3, and the conductivity itself typically by 22%. Of 21 pairs of their samples that differ clearly, 15 are in the right order. A twelfth impurity gave no result. No oxide is in that check. It's much worse for dopants that give free carriers. For five in Si, 3C-SiC and GaN, the measured added resistivity is typically four times r²SCAN's, and can be far more, probably because the carriers' own scattering is left out. So these values aren't those of a crystal with that many free carriers. The change in the force constants is cut off beyond the nearest atoms, in every method alike. Against r²SCAN's own forces for a frozen sound wave, on ten dopants, that put the bonds' part of the scattering off by about 10% in the middle of the acoustic band, and by a typical factor of 1.5 (2.7 at worst) at the lowest frequencies tested, either way. Against published calculations of 12 defects, r²SCAN's added resistivity is within 40% for nine. For three shallow dopants it's about two to four times smaller than theirs, which we haven't explained."}, "results": {"r²SCAN": {"mean_conductivity_at_300_K_without_free_carriers_W_per_m_K": {"pure": 38.8, "1e17 per cm³": 38.8, "1e18 per cm³": 38.6, "1e19 per cm³": 36.8, "1e20 per cm³": 27.9, "1e21 per cm³": 13.9}, "defects_per_cm3_that_lower_it_by": {"a tenth": 2.1e+19, "half": 3.8e+20}, "with_1e20_defects_per_cm3": {"fall_at_300_K_percent": 28, "added_thermal_resistivity_at_300_K_m_K_per_kW": 10, "conductivity_at_300_K_with_part_of_the_scattering_W_per_m_K": {"the change of mass alone": 31.5, "the change of the bonds alone": 32.0}, "other_conductivities_W_per_m_K": {"across c, at 300 K": {"pure": 38.9, "with_defects": 28.3}, "along c, at 300 K": {"pure": 38.7, "with_defects": 27.1}, "at 200 K": {"pure": 76.0, "with_defects": 45.2}, "at 400 K": {"pure": 26.5, "with_defects": 20.9}, "at 600 K": {"pure": 16.7, "with_defects": 14.4}, "with boundaries that limit free paths to 20 nm, at 300 K": {"pure": 13.3, "with_defects": 10.7}, "with boundaries that limit free paths to 100 nm, at 300 K": {"pure": 22.5, "with_defects": 16.1}, "with boundaries that limit free paths to 1000 nm, at 300 K": {"pure": 32.2, "with_defects": 22.2}}, "below_which_half_of_the_heat_is_carried_by_relaxation_times_at_300_K": {"frequency_THz": {"pure": 5.1}, "free_path_nm": {"pure": 53}}, "mean_scattering_rates_of_phonons_at_300_K_per_ns": {"2 THz": {"by_the_defects": 1.4, "by_their_mass_alone": 0.53, "by_their_bonds_alone": 0.83, "in_the_pure_crystal": 33}, "3 THz": {"by_the_defects": 10, "by_their_mass_alone": 4.0, "by_their_bonds_alone": 4.4, "in_the_pure_crystal": 75}, "4 THz": {"by_the_defects": 72, "by_their_mass_alone": 25, "by_their_bonds_alone": 15, "in_the_pure_crystal": 130}, "6 THz": {"by_the_defects": 230, "by_their_mass_alone": 210, "by_their_bonds_alone": 87, "in_the_pure_crystal": 260}, "8 THz": {"by_the_defects": 150, "by_their_mass_alone": 84, "by_their_bonds_alone": 120, "in_the_pure_crystal": 360}, "12 THz": {"by_the_defects": 160, "by_their_mass_alone": 42, "by_their_bonds_alone": 160, "in_the_pure_crystal": 350}}}, "lowest_resonance": {"frequency_THz": 4.8}, "the_guest's_neighbours": [{"to": "3 O", "distance_Å": 2.11, "stretching_constant_eV_per_Å2": 12.4}, {"to": "3 O", "distance_Å": 2.17, "stretching_constant_eV_per_Å2": 8.9}], "Al's_neighbours_in_the_pure_crystal": [{"to": "3 O", "distance_Å": 1.85, "stretching_constant_eV_per_Å2": 6.7}, {"to": "3 O", "distance_Å": 1.97, "stretching_constant_eV_per_Å2": 1.5}], "principal_stiffnesses_against_moving_that_atom_alone_eV_per_Å2": {"Nb": [24.9, 31.3, 31.3], "Al in the pure crystal": [20.3, 23.0, 23.0]}}, "HSE06": {"mean_conductivity_at_300_K_without_free_carriers_W_per_m_K": {"pure": 36.7, "1e17 per cm³": 36.7, "1e18 per cm³": 36.5, "1e19 per cm³": 34.9, "1e20 per cm³": 26.9, "1e21 per cm³": 13.6}, "defects_per_cm3_that_lower_it_by": {"a tenth": 2.4e+19, "half": 4.2e+20}, "with_1e20_defects_per_cm3": {"fall_at_300_K_percent": 27, "added_thermal_resistivity_at_300_K_m_K_per_kW": 9.8, "conductivity_at_300_K_with_part_of_the_scattering_W_per_m_K": {"the change of mass alone": 30.0, "the change of the bonds alone": 30.8}, "other_conductivities_W_per_m_K": {"across c, at 300 K": {"pure": 36.7, "with_defects": 27.3}, "along c, at 300 K": {"pure": 36.6, "with_defects": 26.2}, "at 200 K": {"pure": 71.3, "with_defects": 43.7}, "at 400 K": {"pure": 25.2, "with_defects": 20.2}, "at 600 K": {"pure": 15.9, "with_defects": 13.8}, "with boundaries that limit free paths to 20 nm, at 300 K": {"pure": 12.9, "with_defects": 10.4}, "with boundaries that limit free paths to 100 nm, at 300 K": {"pure": 21.5, "with_defects": 15.7}, "with boundaries that limit free paths to 1000 nm, at 300 K": {"pure": 30.5, "with_defects": 21.6}}, "below_which_half_of_the_heat_is_carried_by_relaxation_times_at_300_K": {"frequency_THz": {"pure": 5.1}, "free_path_nm": {"pure": 51}}, "mean_scattering_rates_of_phonons_at_300_K_per_ns": {"2 THz": {"by_the_defects": 1.4, "by_their_mass_alone": 0.55, "by_their_bonds_alone": 0.81, "in_the_pure_crystal": 35}, "3 THz": {"by_the_defects": 9.9, "by_their_mass_alone": 4.2, "by_their_bonds_alone": 4.3, "in_the_pure_crystal": 80}, "4 THz": {"by_the_defects": 63, "by_their_mass_alone": 27, "by_their_bonds_alone": 14, "in_the_pure_crystal": 140}, "6 THz": {"by_the_defects": 220, "by_their_mass_alone": 200, "by_their_bonds_alone": 82, "in_the_pure_crystal": 280}, "8 THz": {"by_the_defects": 150, "by_their_mass_alone": 81, "by_their_bonds_alone": 110, "in_the_pure_crystal": 380}, "12 THz": {"by_the_defects": 160, "by_their_mass_alone": 40, "by_their_bonds_alone": 160, "in_the_pure_crystal": 380}}}, "lowest_resonance": {"frequency_THz": 4.9}, "the_guest's_neighbours": [{"to": "3 O", "distance_Å": 2.1, "stretching_constant_eV_per_Å2": 12.7}, {"to": "3 O", "distance_Å": 2.16, "stretching_constant_eV_per_Å2": 9.2}], "Al's_neighbours_in_the_pure_crystal": [{"to": "3 O", "distance_Å": 1.85, "stretching_constant_eV_per_Å2": 6.4}, {"to": "3 O", "distance_Å": 1.97, "stretching_constant_eV_per_Å2": 1.4}], "principal_stiffnesses_against_moving_that_atom_alone_eV_per_Å2": {"Nb": [25.8, 31.4, 31.4], "Al in the pure crystal": [19.9, 22.7, 22.7]}}, "PBEsol": {"mean_conductivity_at_300_K_without_free_carriers_W_per_m_K": {"pure": 35.9, "1e17 per cm³": 35.9, "1e18 per cm³": 35.7, "1e19 per cm³": 34.0, "1e20 per cm³": 25.8, "1e21 per cm³": 12.7}, "defects_per_cm3_that_lower_it_by": {"a tenth": 2.1e+19, "half": 3.8e+20}, "with_1e20_defects_per_cm3": {"fall_at_300_K_percent": 28, "added_thermal_resistivity_at_300_K_m_K_per_kW": 11, "conductivity_at_300_K_with_part_of_the_scattering_W_per_m_K": {"the change of mass alone": 29.3, "the change of the bonds alone": 29.3}, "other_conductivities_W_per_m_K": {"across c, at 300 K": {"pure": 36.1, "with_defects": 26.3}, "along c, at 300 K": {"pure": 35.5, "with_defects": 24.7}, "at 200 K": {"pure": 69.5, "with_defects": 41.2}, "at 400 K": {"pure": 24.7, "with_defects": 19.4}, "at 600 K": {"pure": 15.6, "with_defects": 13.4}, "with boundaries that limit free paths to 20 nm, at 300 K": {"pure": 12.7, "with_defects": 10.2}, "with boundaries that limit free paths to 100 nm, at 300 K": {"pure": 21.2, "with_defects": 15.1}, "with boundaries that limit free paths to 1000 nm, at 300 K": {"pure": 29.9, "with_defects": 20.7}}, "below_which_half_of_the_heat_is_carried_by_relaxation_times_at_300_K": {"frequency_THz": {"pure": 5.0}, "free_path_nm": {"pure": 49}}, "mean_scattering_rates_of_phonons_at_300_K_per_ns": {"2 THz": {"by_the_defects": 1.8, "by_their_mass_alone": 0.61, "by_their_bonds_alone": 1.1, "in_the_pure_crystal": 36}, "3 THz": {"by_the_defects": 14, "by_their_mass_alone": 4.8, "by_their_bonds_alone": 6.1, "in_the_pure_crystal": 81}, "4 THz": {"by_the_defects": 110, "by_their_mass_alone": 32, "by_their_bonds_alone": 22, "in_the_pure_crystal": 140}, "6 THz": {"by_the_defects": 200, "by_their_mass_alone": 170, "by_their_bonds_alone": 110, "in_the_pure_crystal": 280}, "8 THz": {"by_the_defects": 140, "by_their_mass_alone": 76, "by_their_bonds_alone": 110, "in_the_pure_crystal": 360}, "12 THz": {"by_the_defects": 150, "by_their_mass_alone": 37, "by_their_bonds_alone": 150, "in_the_pure_crystal": 380}}}, "lowest_resonance": {"frequency_THz": 4.6}, "the_guest's_neighbours": [{"to": "3 O", "distance_Å": 2.1, "stretching_constant_eV_per_Å2": 12.1}, {"to": "3 O", "distance_Å": 2.16, "stretching_constant_eV_per_Å2": 8.8}], "Al's_neighbours_in_the_pure_crystal": [{"to": "3 O", "distance_Å": 1.86, "stretching_constant_eV_per_Å2": 6.4}, {"to": "3 O", "distance_Å": 1.97, "stretching_constant_eV_per_Å2": 1.6}], "principal_stiffnesses_against_moving_that_atom_alone_eV_per_Å2": {"Nb": [24.2, 29.7, 29.7], "Al in the pure crystal": [19.0, 21.7, 21.7]}}}, "agreement": "At 300 K, 1e20 of these defects per cm³ lower the mean conductivity by 28% in r²SCAN, 27% in HSE06 and 28% in PBEsol. So the methods agree closely on the added resistivity, whose largest value is 1.11 times the smallest. Beside that of the Al that it replaces, the guest's mean stiffness is 32% higher in r²SCAN, 36% higher in HSE06 and 34% higher in PBEsol. In every method the changes of mass and of the bonds scatter about equally. The lowest resonance is at 4.8 THz in r²SCAN, 4.9 THz in HSE06 and 4.6 THz in PBEsol.", "structure": {"host": {"cell_in_Å": {"r²SCAN": {"a": 4.754, "c": 12.98}, "HSE06": {"a": 4.751, "c": 12.973}, "PBEsol": {"a": 4.773, "c": 13.008}}, "sites_in_r²SCAN": [["Al", "12c", 0.0, 0.0, 0.1482], ["O", "18e", 0.3063, 0.0, 0.25]], "starting_structure": "a measured one from the Crystallography Open Database"}, "the_guest's_place_in_r²SCAN_as_fractions_of_the_cell": [0.0, 0.0, 0.145], "nearby_atoms_in_r²SCAN_in_Å_from_the_guest_with_x_along_a_and_y_in_the_plane_of_a_and_b": [["Nb", 0.0, 0.0, 0.0], ["O", 1.07, 1.59, -0.87], ["O", -1.91, 0.14, -0.87], ["O", 0.84, -1.72, -0.87], ["O", 1.58, 0.05, 1.49], ["O", -0.83, 1.34, 1.49], ["O", -0.75, -1.39, 1.49], ["Al", 0.0, 0.0, 2.68], ["Al", -2.4, 1.38, 0.51], ["Al", 0.01, -2.77, 0.51], ["Al", 2.39, 1.39, 0.51]]}, "notes": {"on all the methods": ["These values are for this defect alone, spread at random, with no clusters or precipitates. The higher concentrations may be far more than the crystal can dissolve.", "A charged defect comes with free carriers or with other defects that balance its charge, and their own scattering is left out, as is any heat that carriers conduct. For a shallow dopant, the free carriers can scatter more than the dopant does.", "The charge's pull on the ions is included only within the supercell. In 16 tests in r²SCAN, carrying it on to 11 Å by Coulomb's law typically raised the added resistivity by about 10% (from −4 to +21%), so it's probably a little low here, unless other charges screen that pull. The rates at the lowest frequencies typically rose by half, and at most nearly threefold, while some others fell. In 56 more tests it moved the lowest resonance by over 10% in about a tenth, and at most by a factor of two.", "Scattering by the defect's spin, or by its hopping between equivalent distortions, is left out.", "Spin–orbit coupling is left out.", "In r²SCAN, the added resistivity at 1e20 per cm³ changes by 0.34% without the finest mesh of wavevectors, by relaxation times, and by 3% if the second neighbours' own force constants come from the strain alone.", "One of the pure crystal's shear moduli can be found from its long waves in two ways, which elasticity requires to agree. As speeds of sound, they differ by 7% in r²SCAN, probably from errors in the supercell's most distant force constants. ", "The pure crystal's own force constants and scattering rates were calculated once beforehand, in 304 core-hours, which the runs below leave out.", "VASP prints its BRMIX warning once in a charged cell's first, rough run, since that starts from neutral atoms' density. That one is harmless."]}, "run_times": ["r²SCAN relaxation in VASP (80 atoms): 678 s on 16 vCPUs (AMD EPYC).", "r²SCAN force constants in VASP, 2 runs (80 atoms): 730 to 2,166 s each on 16 vCPUs (Intel Xeon).", "the change in the force constants, and the supercell's stability, 4 runs: 1 to 3 s each on 4 vCPUs (AMD EPYC, Intel Xeon).", "r²SCAN relaxation in VASP (160 atoms): 793 s on 32 vCPUs (Intel Xeon).", "r²SCAN force constants in VASP, 3 runs (160 atoms): 1,005 to 1,777 s each on 32 vCPUs (AMD EPYC, Intel Xeon).", "the T-matrix, and the Boltzmann equation in phono3py, 3 runs: 202 to 313 s each on 16 vCPUs (AMD EPYC, Intel Xeon).", "the scattering's phase shifts, for any resonances, 3 runs: 52 to 66 s each on 16 vCPUs (AMD EPYC).", "HSE06 relaxation in VASP (80 atoms): 1,438 s on 16 vCPUs (AMD EPYC).", "HSE06 single point, with the orbitals' phases, in VASP (80 atoms): 632 s on 16 vCPUs (AMD EPYC).", "HSE06 force constants in VASP, 3 runs (80 atoms): 1,976 to 2,403 s each on 16 vCPUs (AMD EPYC, Intel Xeon).", "PBEsol relaxation in VASP (80 atoms): 250 s on 16 vCPUs (AMD EPYC).", "PBEsol force constants in VASP (80 atoms): 1,117 s on 16 vCPUs (AMD EPYC)."]}